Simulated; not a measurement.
{"formula": "C21H14F2OS", "space_group": "P2_1", "property": "band gap", "method": {"name": "HSE06, without phonons or spin–orbit coupling, but for the values that name the coupling", "program": "dft", "known_error": ""}, "notes": ["HSE06's band edges were sought on its k-mesh, at points where the ground state's bands lie at or near their edges, and where its own levels pointed to a narrower gap. So a place that symmetry doesn't fix is usually taken from those bands, and is only rough.", "Coordinates of k are in the reciprocal axes of the conventional cell."], "values": {"band_gap_eV": 3.38, "gap_type": "indirect", "valence_top_at": "zone-boundary point k = (0, 0, 0.5)", "conduction_bottom_at": "Γ", "least_direct_gap_eV": 3.45, "least_direct_gap_at": "near k = (0.23, 0, −0.33)", "band_gap_with_spin_orbit_eV": 3.38}, "structure": {"cell": {"a": 10.772, "b": 7.043, "c": 11.402, "beta": 117.02}, "sites": [["C", "2a", 0.0032, 0, 0.0416], ["C", "2a", 0.0314, 0.1801, 0.2308], ["C", "2a", 0.0332, 0.4904, 0.4841], ["C", "2a", 0.059, 0.6635, 0.3123], ["C", "2a", 0.0572, 0.5869, 0.8861], ["C", "2a", 0.0844, 0.1581, 0.7645], ["C", "2a", 0.1147, 0.5791, 0.4353], ["C", "2a", 0.1101, 0.9892, 0.5926], ["C", "2a", 0.146, 0.0076, 0.083], ["C", "2a", 0.1743, 0.1892, 0.274], ["C", "2a", 0.1712, 0.0734, 0.7177], ["C", "2a", 0.2095, 0.5835, 0.9316], ["C", "2a", 0.2287, 0.1032, 0.1984], ["C", "2a", 0.2632, 0.6025, 0.84], ["C", "2a", 0.302, 0.5644, 0.0652], ["C", "2a", 0.3206, 0.0737, 0.7983], ["C", "2a", 0.4049, 0.6054, 0.8768], ["C", "2a", 0.4322, 0.0597, 0.7709], ["C", "2a", 0.4448, 0.57, 0.1045], ["C", "2a", 0.4821, 0.7333, 0.3969], ["C", "2a", 0.4928, 0.5912, 0.01], ["H", "2a", 0.0116, 0.7509, 0.7117], ["H", "2a", 0.0611, 0.4229, 0.048], ["H", "2a", 0.081, 0.4202, 0.5789], ["H", "2a", 0.1261, 0.7322, 0.2774], ["H", "2a", 0.1301, 0.2222, 0.8612], ["H", "2a", 0.175, 0.9204, 0.5557], ["H", "2a", 0.1931, 0.9411, 0.0273], ["H", "2a", 0.1916, 0.6149, 0.7365], ["H", "2a", 0.2426, 0.2623, 0.3641], ["H", "2a", 0.264, 0.5488, 0.1379], ["H", "2a", 0.3772, 0.7439, 0.3161], ["H", "2a", 0.4442, 0.6193, 0.8052], ["H", "2a", 0.459, 0.3609, 0.599], ["H", "2a", 0.476, 0.7166, 0.4891], ["O", "2a", 0.3653, 0.0924, 0.9317], ["S", "2a", 0.4285, 0.0244, 0.6182], ["F", "2a", 0.2545, 0.5821, 0.511], ["F", "2a", 0.3673, 0.1128, 0.2389]], "relaxed_in": "r²SCAN+rVV10", "starting_structure": "a measured one from the Crystallography Open Database"}, "ground_state": {"method": "r²SCAN+rVV10", "program": "dft", "energy_above_hull_meV_per_atom": 215, "band_gap_eV": 2.7, "magnetic_order": "none"}, "notes_on_the_results": {"notes": ["Spin–orbit coupling doesn't change the gap in r²SCAN on this structure, and so is taken not to change HSE06's.", "The remaining notes are on the crystal's structure and ground state.", "Its volume ends 5% smaller than in the measured structure from which it began. The calculation leaves out thermal and zero-point expansion."]}, "run_times": {"this_property": ["HSE06 single point with band energies (78 atoms, 18 k-points, bands at 7 k-points): 63 s on 32 vCPUs (Intel Xeon).", "r²SCAN single point, 2 runs (78 atoms): 11 s (18 k-points) and 57 s (60 k-points) on 16 vCPUs.", "r²SCAN single point with band energies, 2 runs (78 atoms, 18 k-points): 51 s (bands at 38 k-points) and 76 s (bands at 59 k-points) on 16 vCPUs (Intel Xeon).", "r²SCAN+SOC single point with band energies (78 atoms, 18 k-points, with a search for the band edges over many further k-points): 10 min on 16 vCPUs (Intel Xeon).", "Together these used 4.1 vCPU-hours.", "Of these, the runs added for a study of the band edges with spin–orbit coupling (methods run: r²SCAN, r²SCAN+SOC) used 3.5 vCPU-hours.", "A calculation may also rest on runs that weren't added for it."]}}